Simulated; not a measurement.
{"formula": "Pr2(HPO3)3·H2O", "space_group": "P2_1/c", "property": "point defect", "of": {"defect": "F on O's site", "site": ["O", "4e", 0.3447, 0.1165, 0.7973]}, "method": {"name": "HSE06 supercell at one k-point, with the atoms held where r²SCAN left them after a search in PBEsol, and corrected for its size", "program": "VASP 6.6.1, with our DFT code for the band gap and the permittivities, and pydefect 0.10.1 for the correction", "known_error": "Twenty donors' levels were 0.13 eV from measured ones on average, but the eight deeper than 0.1 eV were 0.3 off and the worst 1.2."}, "notes": ["Only the nearest neighbours are listed, so longer bonds may be left out.", "The remaining notes are on the crystal's structure and ground state.", "Pr is calculated as trivalent, with its 4f electrons held in the core, so their moment and levels are left out. Its PAW file is pslibrary's, regenerated with an added f projector that was set by agreement with VASP.", "The gap in r²SCAN is usually too narrow, but the 4f levels that are left out, above all Pr's and Tb's, can really lie inside a wide gap, and make the real one narrower still."], "caution": "Some of these results are doubtful; see the notes after them.", "values": {"host_band_gap_eV": 7.43, "stable_charges": [1, -1], "transition_levels": [{"charges": "+1/-1", "above_valence_band_eV": 4.13, "below_conduction_band_eV": 3.3}]}, "structure": {"cell": {"a": 9.634, "b": 8.048, "c": 13.611, "beta": 113.51}, "sites": [["Pr", "4e", 0.0903, 0.2129, 0.4619], ["Pr", "4e", 0.317, 0.0791, 0.2676], ["H", "4e", 0.1439, 0.7453, 0.3339], ["H", "4e", 0.2784, 0.0713, 0.8298], ["H", "4e", 0.3053, 0.7294, 0.5213], ["H", "4e", 0.3603, 0.0307, 0.7515], ["H", "4e", 0.5026, 0.6077, 0.4794], ["P", "4e", 0.0446, 0.6159, 0.3289], ["P", "4e", 0.2678, 0.6953, 0.1001], ["P", "4e", 0.4447, 0.2489, 0.0542], ["O", "4e", 0.0571, 0.1682, 0.1142], ["O", "4e", 0.0609, 0.0885, 0.2895], ["O", "4e", 0.1398, 0.0362, 0.8797], ["O", "4e", 0.1444, 0.5641, 0.0446], ["O", "4e", 0.1924, 0.6718, 0.6435], ["O", "4e", 0.3362, 0.1894, 0.1052], ["O", "4e", 0.3447, 0.1165, 0.7973], ["O", "4e", 0.3431, 0.1557, 0.4529], ["O", "4e", 0.4115, 0.6185, 0.181], ["O", "4e", 0.4179, 0.6597, 0.8707]], "relaxed_in": "r²SCAN", "starting_structure": "a measured one from the Crystallography Open Database"}, "ground_state": {"method": "r²SCAN", "program": "our DFT code", "energy_above_hull_meV_per_atom": 29, "magnetic_order_without_4f_moments": "none"}, "notes_on_the_results": {"notes": ["Charges from +1 to −1 were calculated, in a supercell of 160 atoms whose images lie 12.6 Å apart. There, at one mean-value k-point, away from Γ, VASP relaxed eleven defect structures with PBEsol, and then, with r²SCAN, the best at each charge that the defect held. A relaxation stops, often at its first step in the second functional, once it is predicted to gain under 4 meV more in the first or 8 meV in the second, and that gain is counted. One that runs out of steps may have up to 50 meV left. The size correction (after Kumagai and Oba) uses a static permittivity of 6.5 to 7.5 by axis. Of three sites it is on the one that is lowest at a charge of +1, by 0.42 and 0.60 eV in PBEsol. Its other charges were started only there, and on another site its levels may differ. Of the ten sites that O has, only three were calculated.", "VASP then ran HSE06 on three of the defect's structures and on the perfect cell, with the atoms held. Those are the states that were stable in r²SCAN or might become so, and the hybrid hasn't tested any other charge. The valence-band top is the perfect cell's highest level, moved by r²SCAN's step from its k-point to the true top, and the gap of 7.4 eV is HSE06's by our DFT code. The 4f electrons of Pr are held in the core, so any band edge, level or trapping that they would bring is left out.", "As the Fermi level rises through the gap, the defect's charge goes from +1 to −1. (+1/−1) lies 4.13 eV above the valence-band top and 3.30 eV below the conduction-band bottom. It takes more than one electron at once (negative U), and there the charge 0 lies 2.45 eV higher.", "Counting from the valence-band top, the study from r²SCAN's energies, in the same gap, has (+1/−1) at 3.99 eV.", "At a charge of +1, it has 2 H at 1.31 to 1.43 Å, where O had 2 H at 0.98 Å, and lies 0.3 Å off the site. At a charge of −1, it has 5 H at 2.10 to 2.86 Å, 2 Pr at 2.32 to 2.91 Å and 1 P at 2.72 Å, where O had 4 H at 0.98 to 2.95 Å and 1 Pr at 2.48 Å, and lies 1.2 Å off the site, and one H atom has moved 1.5 Å off its site.", "HSE06 often makes so wide a gap too narrow, by a few tenths of an eV or, in the widest, by over 2 eV, so levels may lie further from one edge or both than is given, and one just inside the true gap may be missed."]}, "run_times": {"this_property": ["Our DFT code, r²SCAN single point (80 atoms, 12 k-points): 16 s on 16 vCPUs (Intel Xeon).", "Our DFT code, HSE06 single point with band energies (80 atoms, 9 k-points, bands at 2 k-points): 4.7 min on 32 vCPUs (Intel Xeon).", "Our DFT code, r²SCAN single point with band energies (80 atoms, 24 k-points, bands at 4 k-points): 43 s on 16 vCPUs (Intel Xeon).", "Our DFT code, r²SCAN DFPT Γ-point phonons, permittivity and Born charges with their ground state (80 atoms, 12 k-points): 75 min on 16 vCPUs (AMD EPYC).", "pydefect, finite-size charge corrections, 13 runs: 2 to 3 s each on 4 vCPUs (AMD EPYC), summing to 36 s.", "Its runs, timed or not, include those on the perfect crystal, and the semilocal search for the defect's structures."]}}